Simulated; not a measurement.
{"step": "Nb(CH3)3Cl2* → Nb(CH3)3Cl* + Cl*", "covered_by": "CH3*, 10 in the cell, or 6.5 a nm²", "face": "NbSi₂(10-12)", "about": "Part of a network of reactions for the thermal atomic layer deposition of NbSi2 on itself. The slab was cut from the crystal at rev-vdW-DF2's lattice (a = 4.810, c = 6.607 Å), and is 7.6 Å thick, with its lowest 52% of atoms held and Si outermost. In rev-vdW-DF2 it had the lowest surface energy, by only 1 to 3%, of 24 endings of 6 low-index faces that aren't polar, each in its smallest cell, at chemical potentials midway between those of the film's equilibria with its two neighbouring solids. In rev-vdW-DF2's tests of this slab with Cl, CO and an adatom, a finer k-mesh than the energies' moved an energy of adsorption by up to 0.006 eV (0.5%), a wider cell (where the site was the same) by 0.01 eV (1.0%), and more held layers by 0.03 eV (2.5%), where the percentages are of those energies' mean size.", "method": "Plane-wave PAW DFT in our DFT code. rev-vdW-DF2 made the structures and vibrations, from starts that learned potentials proposed, and r²SCAN+rVV10, optB88-vdW and RPBE are single points on those structures. optB88-vdW is close kin to rev-vdW-DF2, so their agreement shows little. RPBE has no dispersion, so it binds large fragments too weakly, to the slab and to each other. A star marks what is adsorbed. Energies are electronic, with no zero-point energy unless they say so. PET-MAD ran with D3 dispersion. The slab is Nb27Si60, with its lowest 45 atoms held, in a cell of 1.53 nm² by 25 Å, with a dipole correction. Its k-mesh is 2×2 shifted for structures and 3×3 shifted for energies, which are extrapolated from a Gaussian smearing of 0.2 eV. Each energy had a search for lower electronic states. rev-vdW-DF2's also tested for a magnet, and the other methods have spin only where it found one. In a bond or a structure the slab's atoms are marked (s) and the layer's (l), and z is from the slab's highest atom under the layer alone. Atoms count as bonded within 1.22 times the sum of their covalent radii plus 0.1 Å, and hollows of different stacking aren't told apart. Wavenumbers are with the slab held still, so by the reduced mass the stretch of a bond to one of its atoms is too low, by up to about half where that atom is much the lighter. The layer is held still too, so the stretch of a heavy atom's bond to one of its light atoms can be several times too low. The layer's copies are spectators, and whatever the equation names is added to them. Every structure has that same count, which stay whole on the slab but are arranged anew, and its energy is taken against the layer alone, as its own search arranged it, which needn't be the lowest way. What is added can squeeze the spectators into the rest of a small cell, which can cost more than on a wide face at this coverage. Only a metal atom that is added, bare or in a complex, may bond to spectators, and not if one of its ligands is their like. Any other bond to one counts as another species, and so as another step. Whether such a layer would form, or last at a process's temperature, isn't tested here. Each reactant and product is at its lowest found, in a cell of its own with the whole layer. But Nb(CH3)3Cl2* was sought by landing the free molecule, so a lower form may lie behind a barrier. A path may pass through such a form, and the values still count from the given one.", "the_layer_alone_in_rev-vdW-DF2": {"copies_by_their_bonds": {"C to 1 Nb and 1 Si; H to 1 Nb": 6, "C to 1 Si": 4}, "it_rebuilds_the_face": "It moves atoms of the slab by up to about 1.2 Å."}, "search": "The learned potential PET-MAD began 18 scans and 40 guesses with the bonds half made, tried tops in 112 further arrangements of the spectators, and refined the lowest. Another search began from a low pose of Nb(CH3)3Cl2* that DFT had relaxed. DFT tried only the lowest few paths, and a lower one may exist. Moves between sites, of the spectators too, are taken to be faster than the step.", "known_errors": ["Against 15 barriers of small molecules on Ru, Rh, Ir and NiAl, derived from measurements (three are those of functionals that match molecular beams, one of them RPBE), the mean absolute error was 0.41 eV (46% of the mean size) in rev-vdW-DF2, 0.50 (55%) in r²SCAN+rVV10, 0.35 (39%) in optB88-vdW and 0.16 (18%) in RPBE. On average rev-vdW-DF2 put the 7 from the gas 0.56 eV (77%) too low, the 5 splittings on the surface 0.29 eV (31%) too low and the 3 recombinations 0.28 eV (22%) too high. In rev-vdW-DF2, 29 differences between them of over 0.2 eV (0.87 on average) were 58% off, and 86% had the right sign. So rev-vdW-DF2 missed our pass mark (0.2 eV and 25%, with differences under 50% off and 85% right in sign). RPBE met it. Trends between faces are barely tested. No measured case had a halogen, a precursor or a large ligand, or was on Mo or a silicide.", "In all 26 whole reactions that were checked against tabulated enthalpies (of metal halides, carbonyls and RuO₄), all four methods put the way from the gaseous precursor to the film too far uphill, by a mean 1.6 to 1.9 eV a molecule (47% to 57% of the mean size). Their spread doesn't show this error, and how it's shared among the steps is unknown.", "That check is of clean faces. Among spectators only two values were checked, water's binding among O on Ru and CO's barrier to burning among O on Rh (with 0.44 of a layer, against the measured 0.5), and the mean absolute error was 0.18 eV (20% of the mean size) in rev-vdW-DF2, 0.33 (37%) in r²SCAN+rVV10, 0.18 (21%) in optB88-vdW and 0.27 (30%) in RPBE. These are too few for a pass.", "A lower arrangement may exist. A fragment that is no step's reactant has seldom had such a start.", "Of 161 random states and tops on covered faces, a search twice as long from another seed found one lower by over 0.1 eV for 29 (18%), by 1.12 eV at most, and only a higher one for 25. It found one for 1 of the 2 that had none.", "In 14 random cases with no spin in the narrower cells, VASP's r²SCAN+rVV10 gave the saddles' heights over their two ends within 0.008 eV of this program's on average (1.0% of their mean size), and 0.04 eV at worst."], "outcome": "In DFT a rough band between a minimum of the reactants and one of the products showed no saddle above both, so the top is the highest minimum on it.", "top_above_the_reactants_eV": {"covered": {"r²SCAN+rVV10": 1.92, "optB88-vdW": 2.02, "RPBE": 3.93}, "clean": {"rev-vdW-DF2": 0.26, "r²SCAN+rVV10": 0.27, "optB88-vdW": 0.27, "RPBE": 0.19}}, "top_above_the_free_molecule_eV": {"covered": {"r²SCAN+rVV10": 1.35, "optB88-vdW": 1.29, "RPBE": 4.2, "signs": "agree"}, "clean": {"rev-vdW-DF2": -1.45, "r²SCAN+rVV10": -1.41, "optB88-vdW": -1.3, "RPBE": 0.6}}, "rise_of_the_top_from_the_clean_face_eV": {"r²SCAN+rVV10": 2.76, "optB88-vdW": 2.59, "RPBE": 3.6, "signs": "agree"}, "rates": {"about": "By transition-state theory, at kT/h over the highest in free energy of the top and the two sides, with no tunnelling, diffusion or count of equivalent paths. Where two fragments meet, a constant is per site, and is to be multiplied by both coverages. The adsorbate's atoms vibrate harmonically on a rigid slab, with imaginary modes and those under 50 cm⁻¹ raised to that, which understates the entropy of what is loosely bound. They leave out the layer's own vibrations and the entropy of its arrangements. The products apart have no energy here, so no rise to them is counted.", "°C": [200, 300, 400], "forward": {"rev-vdW-DF2_zero_point_change_to_the_top_eV": 0.07, "rev-vdW-DF2_prefactor_over_the_top_at_300_°C_per_s": "3.6e+09", "log10_rate_constant_per_s": {"rev-vdW-DF2": [-10.0, -6.6, -4.3], "r²SCAN+rVV10": [-11.6, -8.0, -5.4], "optB88-vdW": [-12.7, -8.8, -6.1], "RPBE": [-33.0, -25.6, -20.4], "range": [23.0, 19.0, 16.1], "range_without_RPBE": [2.7, 2.2, 1.8]}}, "from_the_gas": {"about": "Of an ideal gas that is trapped at every collision, and then either leaves or takes this step, on 15 sites a nm². It assumes a free way to where the path begins, which may be a ready hole in the layer, so the real chance may be orders of magnitude lower.", "collisions_per_site_and_s_at_10_Pa": [5600.0, 5100.0, 4700.0], "log10_chance_per_collision_if_the_way_in_is_free": {"rev-vdW-DF2": [-22.0, -19.5, -17.6], "r²SCAN+rVV10": [-23.3, -20.5, -18.5], "optB88-vdW": [-22.7, -20.0, -18.1], "RPBE": [-53.6, -45.6, -39.9], "range": [31.6, 26.1, 22.3], "range_without_RPBE": [1.3, 1.0, 0.9]}}}, "in_rev-vdW-DF2": {"apart": {"Nb(CH3)3Cl2*": "it lies clear of the slab"}, "along_the_path": {"before": {"eV_against_the_top_on_the_structures_mesh": -0.52, "parting_Nb1–Cl14_Å": 2.65, "bonded": "Nb to 3 Nb and 3 Si; C to 1 Si; C to 1 Nb; H to 1 Nb; Cl to 1 Nb (×2)"}, "top": {"eV_against_the_top_on_the_structures_mesh": 0.0, "parting_Nb1–Cl14_Å": 3.59, "bonded": "Nb to 3 Nb and 2 Si; C to 1 Si; C to 1 Nb; H to 1 Nb; Cl to 1 Nb (×2)"}, "after": {"eV_against_the_top_on_the_structures_mesh": 0.0, "parting_Nb1–Cl14_Å": 3.59, "bonded": "Nb to 3 Nb and 2 Si; C to 1 Si; C to 1 Nb; H to 1 Nb; Cl to 1 Nb (×2)"}}, "at_the_top": {"bonds_to_the_slab_Å": {"Nb1–Si(s)": [2.53, 2.57], "Nb1–Nb(s)": [3.16, 3.25, 3.61], "C6–Si(s)": [2.2], "C10–Nb(s)": [2.54], "H13–Nb(s)": [1.99], "Cl14–Nb(s)": [2.47], "Cl15–Nb(s)": [2.56]}, "own_bonds_Å": {"Nb1–C2": 2.24, "Nb1–C6": 2.38, "Nb1–C10": 2.2, "C10–H13": 1.16, "Nb1–Cl15": 2.48}, "bader_charge_e": -1.19, "bader_charges_e": {"Nb1": 1.52, "C2": -0.4, "C6": -0.56, "C10": -0.47, "Cl14": -0.66, "Cl15": -0.61}, "work_function_eV": {"the_layer_alone": 3.54, "with_it": 3.95}, "wavenumbers_cm-1": "73 93 115 125 137 154 164 174 183 226 237 244 265 284 288 313 328 351 398 459 520 528 603 647 665 702 839 1133 1149 1226 1329 1383 1390 1397 1434 1487 2314 2911 2959 2971 2981 2998 3031 3042 3063", "to_the_nearest_spectators_Å": ["H7–H(l) 1.86", "C6–H(l) 2.11", "H7–H(l) 2.15"], "structure_Å": "Nb1 0.00 0.00 1.00; C2 -0.21 -0.44 3.20; H3 -1.27 -0.59 3.48; H4 0.36 -1.34 3.45; H5 0.19 0.38 3.82; C6 -1.98 1.19 1.55; H7 -2.56 2.08 1.27; H8 -2.64 0.41 1.93; H9 -1.36 1.53 2.39; C10 0.78 2.05 1.16; H11 1.73 2.02 1.71; H12 0.04 2.55 1.81; H13 0.92 2.92 0.42; Cl14 -3.08 -1.85 0.80; Cl15 2.34 -0.58 1.59; Nb(s) -2.17 -1.47 -1.47; Nb(s) 0.86 2.04 -1.37; Nb(s) 2.33 -0.81 -0.97; Si(s) -1.60 1.11 -0.61; Si(s) 0.08 -2.21 -0.30; H(l) -3.77 3.22 2.12; H(l) -3.86 0.67 0.76; H(l) -1.67 3.74 0.24"}}, "notes": ["Nb(CH3)3Cl2* is bound differently on the clean face (Nb to 3 Nb and 3 Si; C to 1 Si; C to 1 Nb; H to 1 Nb; Cl to 1 Nb (×2)), so the two faces' values are of unlike states.", "In RPBE the reactant lies above the free molecule at this structure, so barriers and rates from that state mean little there."], "notes_on_the_results": {"doubts": ["Nb(CH3)3Cl2*, with the layer, moves an atom of the slab by about 1.21 Å, so it doesn't simply lie on the face as that was cut.", "The top, with the layer, moves an atom of the slab by about 1.37 Å, so it doesn't simply lie on the face as that was cut.", "Another path has a saddle in rev-vdW-DF2, at +0.48 eV from this top."]}, "run_times": ["a search for a fragment's layers with the learned potential PET-MAD (167 atoms): 6,294 s on 16 vCPUs (AMD EPYC).", "anneals by molecular dynamics, and relaxations with a learned potential, and not DFT (127 atoms): 139 s on one shared H100.", "relaxations with a learned potential, and not DFT (127 atoms): 2 s on one shared H100.", "rev-vdW-DF2 relaxation of a slab in our DFT code, 5 runs (127 atoms): 158 to 524 s each on 16 vCPUs (AMD EPYC, Intel Xeon).", "rev-vdW-DF2 single point on a slab in our DFT code, with a search for lower electronic states, 3 runs (127 to 142 atoms): 28 to 341 s each on 16 vCPUs (AMD EPYC).", "a search for a fragment's poses with the learned potential PET-MAD (102 atoms): 1,352 s on 16 vCPUs (AMD EPYC).", "a search for a step's saddles with the learned potential PET-MAD, 3 runs (102 to 142 atoms): 553 to 3,269 s each on 16 vCPUs (AMD EPYC, Intel Xeon).", "a search for a fragment's poses among spectators with the learned potential PET-MAD (142 atoms): 1,912 s on 16 vCPUs (AMD EPYC).", "rev-vdW-DF2 search for a saddle and its ends in our DFT code, with the learned potential PET-MAD choosing the steps (142 atoms): 5,615 s on 16 vCPUs (Intel Xeon).", "r²SCAN+rVV10 single point on a slab in our DFT code, with a search for lower electronic states, 2 runs (127 to 142 atoms): 181 to 493 s each on 16 vCPUs (AMD EPYC, Intel Xeon).", "optB88-vdW single point on a slab in our DFT code, with a search for lower electronic states, 2 runs (127 to 142 atoms): 57 to 93 s each on 16 vCPUs (AMD EPYC).", "RPBE single point on a slab in our DFT code, with a search for lower electronic states, 2 runs (127 to 142 atoms): 71 to 301 s each on 16 vCPUs (AMD EPYC, Intel Xeon).", "rev-vdW-DF2 force constants of an adsorbate by finite differences in our DFT code, 3 runs (142 atoms): 786 to 1,025 s each on 16 vCPUs (AMD EPYC, Intel Xeon)."]}